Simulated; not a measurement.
{"formula": "Cu2WO4", "space_group": "P-1", "property": "shifts of the vibrations at Γ with pressure", "method": {"name": "harmonic modes at Γ, from force constants by perturbation theory in r²SCAN, in cells with 2% less and more volume, with the shape and atoms relaxed", "program": "The DFT code, with our own scripts for the modes and their slopes", "known_error": "In our tests on 14 insulators without moments, half of 62 measured slopes, all under 10 cm⁻¹ per GPa, were met within 0.4, and nine in ten within 1.1."}, "notes": ["A Grüneisen parameter is −d ln ν/d ln V, and a slope is that times the frequency over the bulk modulus, both at zero pressure and 0 K.", "In our tests, two codes' Grüneisen parameters differed by up to 0.15 for lines above 170 cm⁻¹, and mostly by up to 0.4 for those from 90 to 150, and none under 90 was compared. For a line near 90 cm⁻¹ that pressure softens fast, they were −5.9 and −4.4.", "Polar modes are taken at their transverse frequencies.", "The cell's angles change too, so the axes' changes needn't add up to the volume's.", "The values leave out spin–orbit coupling.", "The remaining notes are on the crystal's structure and ground state.", "r²SCAN binds monovalent Cu in oxides too weakly against divalent Cu and the metal, by about 0.1 eV for each Cu atom in our test against measurement. So it makes Cu₂O unstable against CuO and Cu, though the real one is stable.", "r²SCAN puts Cu's and Ag's filled d levels too high, so such a compound's gap is typically 0.8 to 1.5 eV too narrow, and can close."], "caution": "The crystal's structure or ground state is in some doubt; see the notes after the results.", "structure": {"cell": {"a": 5.861, "b": 7.89, "c": 8.142, "alpha": 110.19, "beta": 95.1, "gamma": 93}, "sites": [["Cu", "1a", 0, 0, 0], ["Cu", "1b", 0, 0, 0.5], ["Cu", "2i", 0.1283, 0.3617, 0.0481], ["Cu", "2i", 0.143, 0.2423, 0.3368], ["Cu", "2i", 0.2193, 0.7041, 0.4013], ["W", "2i", 0.3475, 0.638, 0.7747], ["W", "2i", 0.4913, 0.072, 0.8201], ["O", "2i", 0.1341, 0.6645, 0.6025], ["O", "2i", 0.1389, 0.5415, 0.8754], ["O", "2i", 0.2493, 0.0652, 0.6696], ["O", "2i", 0.2801, 0.8215, 0.2472], ["O", "2i", 0.2921, 0.9226, 0.9488], ["O", "2i", 0.4196, 0.2871, 0.0086], ["O", "2i", 0.4342, 0.1735, 0.2867], ["O", "2i", 0.489, 0.4536, 0.658]], "relaxed_in": "r²SCAN", "starting_structure": "a calculated one from the Materials Project"}, "values": {"highest_mode_slope_cm-1_per_GPa": 1.2, "highest_mode_gruneisen_parameter": 0.06, "least_gruneisen_parameter_of_modes_from_50_cm-1": -1.4, "modes": [{"frequency_cm-1": 51, "symmetry": "Ag", "allowed_in": "Raman", "gruneisen_parameter": 0.2, "slope_cm-1_per_GPa": 0.2, "kinetic_energy_and_motion": "W 49%, Cu 34%, O 17%"}, {"frequency_cm-1": 57, "symmetry": "Au", "allowed_in": "infrared", "gruneisen_parameter": 1.7, "slope_cm-1_per_GPa": 2.1, "kinetic_energy_and_motion": "Cu 69%, W 24%"}, {"frequency_cm-1": 68, "symmetry": "Ag", "allowed_in": "Raman", "gruneisen_parameter": 0.3, "slope_cm-1_per_GPa": 0.4, "kinetic_energy_and_motion": "W 49%, Cu 40%"}, {"frequency_cm-1": 70, "symmetry": "Au", "allowed_in": "infrared", "gruneisen_parameter": 0.9, "slope_cm-1_per_GPa": 1.4, "kinetic_energy_and_motion": "Cu 85%"}, {"frequency_cm-1": 73, "symmetry": "Ag", "allowed_in": "Raman", "gruneisen_parameter": 0.0, "slope_cm-1_per_GPa": -0.1, "kinetic_energy_and_motion": "Cu 62%, W 23%"}, {"frequency_cm-1": 79, "symmetry": "Au", "allowed_in": "infrared", "gruneisen_parameter": -0.4, "slope_cm-1_per_GPa": -0.6, "kinetic_energy_and_motion": "Cu 68%, W 23%"}, {"frequency_cm-1": 82, "symmetry": "Ag", "allowed_in": "Raman", "gruneisen_parameter": 0.6, "slope_cm-1_per_GPa": 1.0, "kinetic_energy_and_motion": "Cu 76%"}, {"frequency_cm-1": 83, "symmetry": "Au", "allowed_in": "infrared", "gruneisen_parameter": 0.9, "slope_cm-1_per_GPa": 1.7, "kinetic_energy_and_motion": "Cu 87%"}, {"frequency_cm-1": 85, "symmetry": "Ag", "allowed_in": "Raman", "gruneisen_parameter": 0.2, "slope_cm-1_per_GPa": 0.4, "kinetic_energy_and_motion": "Cu 94%"}, {"frequency_cm-1": 86, "symmetry": "Au", "allowed_in": "infrared", "gruneisen_parameter": 0.8, "slope_cm-1_per_GPa": 1.6, "kinetic_energy_and_motion": "Cu 88%"}, {"frequency_cm-1": 90, "symmetry": "Au", "allowed_in": "infrared", "gruneisen_parameter": -1.4, "slope_cm-1_per_GPa": -2.7, "kinetic_energy_and_motion": "Cu 76%, W 20%"}, {"frequency_cm-1": 92, "symmetry": "Ag", "allowed_in": "Raman", "gruneisen_parameter": -0.3, "slope_cm-1_per_GPa": -0.5, "kinetic_energy_and_motion": "Cu 79%"}, {"frequency_cm-1": 98, "symmetry": "Ag", "allowed_in": "Raman", "gruneisen_parameter": 1.3, "slope_cm-1_per_GPa": 2.9, "kinetic_energy_and_motion": "Cu 89%"}, {"frequency_cm-1": 99, "symmetry": "Au", "allowed_in": "infrared", "gruneisen_parameter": -0.2, "slope_cm-1_per_GPa": -0.6, "kinetic_energy_and_motion": "Cu 85%"}, {"frequency_cm-1": 100, "symmetry": "Ag", "allowed_in": "Raman", "gruneisen_parameter": 0.4, "slope_cm-1_per_GPa": 0.8, "kinetic_energy_and_motion": "Cu 68%, W 26%"}, {"frequency_cm-1": 104, "symmetry": "Au", "allowed_in": "infrared", "gruneisen_parameter": 1.3, "slope_cm-1_per_GPa": 2.9, "kinetic_energy_and_motion": "Cu 90%"}, {"frequency_cm-1": 105, "symmetry": "Ag", "allowed_in": "Raman", "gruneisen_parameter": 0.8, "slope_cm-1_per_GPa": 1.9, "kinetic_energy_and_motion": "Cu 49%, W 28%, O 23%"}, {"frequency_cm-1": 107, "symmetry": "Au", "allowed_in": "infrared", "gruneisen_parameter": 0.4, "slope_cm-1_per_GPa": 1.1, "kinetic_energy_and_motion": "Cu 67%, W 27%"}, {"frequency_cm-1": 114, "symmetry": "Au", "allowed_in": "infrared", "gruneisen_parameter": 0.3, "slope_cm-1_per_GPa": 0.7, "kinetic_energy_and_motion": "Cu 95%"}, {"frequency_cm-1": 115, "symmetry": "Ag", "allowed_in": "Raman", "gruneisen_parameter": -0.3, "slope_cm-1_per_GPa": -0.7, "kinetic_energy_and_motion": "Cu 51%, W 30%, O 19%"}, {"frequency_cm-1": 119, "symmetry": "Au", "allowed_in": "infrared", "gruneisen_parameter": 1.2, "slope_cm-1_per_GPa": 3.2, "kinetic_energy_and_motion": "Cu 92%"}, {"frequency_cm-1": 125, "symmetry": "Ag", "allowed_in": "Raman", "gruneisen_parameter": 0.0, "slope_cm-1_per_GPa": 0.0, "kinetic_energy_and_motion": "W 60%, Cu 22%, O 17%"}, {"frequency_cm-1": 138, "symmetry": "Au", "allowed_in": "infrared", "gruneisen_parameter": 0.6, "slope_cm-1_per_GPa": 1.8, "kinetic_energy_and_motion": "W 46%, Cu 27%, O 27%"}, {"frequency_cm-1": 141, "symmetry": "Au", "allowed_in": "infrared", "gruneisen_parameter": 0.2, "slope_cm-1_per_GPa": 0.6, "kinetic_energy_and_motion": "W 38%, Cu 33%, O 30%"}, {"frequency_cm-1": 153, "symmetry": "Ag", "allowed_in": "Raman", "gruneisen_parameter": 0.3, "slope_cm-1_per_GPa": 1.0, "kinetic_energy_and_motion": "O 47%, W 30%, Cu 23%"}, {"frequency_cm-1": 157, "symmetry": "Au", "allowed_in": "infrared", "gruneisen_parameter": 0.2, "slope_cm-1_per_GPa": 0.6, "kinetic_energy_and_motion": "Cu 44%, O 36%, W 21%"}, {"frequency_cm-1": 174, "symmetry": "Ag", "allowed_in": "Raman", "gruneisen_parameter": 0.27, "slope_cm-1_per_GPa": 1.1, "kinetic_energy_and_motion": "W 57%, O 40%"}, {"frequency_cm-1": 185, "symmetry": "Au", "allowed_in": "infrared", "gruneisen_parameter": 0.59, "slope_cm-1_per_GPa": 2.4, "kinetic_energy_and_motion": "O 62%, Cu 20%, W 18%"}, {"frequency_cm-1": 192, "symmetry": "Au", "allowed_in": "infrared", "gruneisen_parameter": 0.04, "slope_cm-1_per_GPa": 0.2, "kinetic_energy_and_motion": "O 67%, W 21%"}, {"frequency_cm-1": 192, "symmetry": "Ag", "allowed_in": "Raman", "gruneisen_parameter": 0.5, "slope_cm-1_per_GPa": 2.1, "kinetic_energy_and_motion": "W 59%, O 34%"}, {"frequency_cm-1": 199, "symmetry": "Ag", "allowed_in": "Raman", "gruneisen_parameter": 0.54, "slope_cm-1_per_GPa": 2.4, "kinetic_energy_and_motion": "O 82%"}, {"frequency_cm-1": 206, "symmetry": "Au", "allowed_in": "infrared", "gruneisen_parameter": -0.07, "slope_cm-1_per_GPa": -0.3, "kinetic_energy_and_motion": "O 54%, Cu 38%"}, {"frequency_cm-1": 211, "symmetry": "Ag", "allowed_in": "Raman", "gruneisen_parameter": 0.77, "slope_cm-1_per_GPa": 3.6, "kinetic_energy_and_motion": "O 74%, Cu 20%"}, {"frequency_cm-1": 216, "symmetry": "Au", "allowed_in": "infrared", "gruneisen_parameter": 0.44, "slope_cm-1_per_GPa": 2.1, "kinetic_energy_and_motion": "Cu 49%, O 46%"}, {"frequency_cm-1": 219, "symmetry": "Au", "allowed_in": "infrared", "gruneisen_parameter": -0.36, "slope_cm-1_per_GPa": -1.7, "kinetic_energy_and_motion": "O 81%, Cu 15%"}, {"frequency_cm-1": 223, "symmetry": "Ag", "allowed_in": "Raman", "gruneisen_parameter": 0.86, "slope_cm-1_per_GPa": 4.2, "kinetic_energy_and_motion": "O 50%, Cu 28%, W 22%"}, {"frequency_cm-1": 233, "symmetry": "Ag", "allowed_in": "Raman", "gruneisen_parameter": 0.06, "slope_cm-1_per_GPa": 0.3, "kinetic_energy_and_motion": "O 90%"}, {"frequency_cm-1": 249, "symmetry": "Au", "allowed_in": "infrared", "gruneisen_parameter": -0.05, "slope_cm-1_per_GPa": -0.3, "kinetic_energy_and_motion": "O 57%, Cu 28%, W 16%"}, {"frequency_cm-1": 257, "symmetry": "Ag", "allowed_in": "Raman", "gruneisen_parameter": 0.27, "slope_cm-1_per_GPa": 1.6, "kinetic_energy_and_motion": "O 66%, Cu 23%"}, {"frequency_cm-1": 262, "symmetry": "Au", "allowed_in": "infrared", "gruneisen_parameter": 0.14, "slope_cm-1_per_GPa": 0.8, "kinetic_energy_and_motion": "O 50%, Cu 36%"}, {"frequency_cm-1": 271, "symmetry": "Au", "allowed_in": "infrared", "gruneisen_parameter": -0.12, "slope_cm-1_per_GPa": -0.7, "kinetic_energy_and_motion": "O 76%, Cu 17%"}, {"frequency_cm-1": 273, "symmetry": "Ag", "allowed_in": "Raman", "gruneisen_parameter": 0.46, "slope_cm-1_per_GPa": 2.8, "kinetic_energy_and_motion": "O 88%"}, {"frequency_cm-1": 283, "symmetry": "Au", "allowed_in": "infrared", "gruneisen_parameter": -0.16, "slope_cm-1_per_GPa": -1.0, "kinetic_energy_and_motion": "O 66%, Cu 19%, W 15%"}, {"frequency_cm-1": 291, "symmetry": "Ag", "allowed_in": "Raman", "gruneisen_parameter": 0.38, "slope_cm-1_per_GPa": 2.4, "kinetic_energy_and_motion": "O 56%, Cu 25%, W 19%"}, {"frequency_cm-1": 315, "symmetry": "Au", "allowed_in": "infrared", "gruneisen_parameter": -0.59, "slope_cm-1_per_GPa": -4.1, "kinetic_energy_and_motion": "O 80%"}, {"frequency_cm-1": 318, "symmetry": "Au", "allowed_in": "infrared", "gruneisen_parameter": 0.05, "slope_cm-1_per_GPa": 0.4, "kinetic_energy_and_motion": "O 89%"}, {"frequency_cm-1": 331, "symmetry": "Au", "allowed_in": "infrared", "gruneisen_parameter": 0.77, "slope_cm-1_per_GPa": 5.6, "kinetic_energy_and_motion": "Cu 49%, O 40%"}, {"frequency_cm-1": 344, "symmetry": "Ag", "allowed_in": "Raman", "gruneisen_parameter": 0.53, "slope_cm-1_per_GPa": 4.0, "kinetic_energy_and_motion": "O 93%"}, {"frequency_cm-1": 363, "symmetry": "Ag", "allowed_in": "Raman", "gruneisen_parameter": 0.31, "slope_cm-1_per_GPa": 2.5, "kinetic_energy_and_motion": "O 79%"}, {"frequency_cm-1": 370, "symmetry": "Ag", "allowed_in": "Raman", "gruneisen_parameter": 0.45, "slope_cm-1_per_GPa": 3.7, "kinetic_energy_and_motion": "O 79%, Cu 16%"}, {"frequency_cm-1": 370, "symmetry": "Au", "allowed_in": "infrared", "gruneisen_parameter": 0.03, "slope_cm-1_per_GPa": 0.3, "kinetic_energy_and_motion": "O 82%"}, {"frequency_cm-1": 376, "symmetry": "Ag", "allowed_in": "Raman", "gruneisen_parameter": 0.25, "slope_cm-1_per_GPa": 2.1, "kinetic_energy_and_motion": "O 88%"}, {"frequency_cm-1": 383, "symmetry": "Au", "allowed_in": "infrared", "gruneisen_parameter": 0.72, "slope_cm-1_per_GPa": 6.1, "kinetic_energy_and_motion": "O 73%, Cu 18%"}, {"frequency_cm-1": 411, "symmetry": "Au", "allowed_in": "infrared", "gruneisen_parameter": 0.33, "slope_cm-1_per_GPa": 3.0, "kinetic_energy_and_motion": "O 93%"}, {"frequency_cm-1": 416, "symmetry": "Ag", "allowed_in": "Raman", "gruneisen_parameter": 0.37, "slope_cm-1_per_GPa": 3.5, "kinetic_energy_and_motion": "O 97%"}, {"frequency_cm-1": 423, "symmetry": "Ag", "allowed_in": "Raman", "gruneisen_parameter": 0.62, "slope_cm-1_per_GPa": 5.8, "kinetic_energy_and_motion": "O 90%"}, {"frequency_cm-1": 445, "symmetry": "Ag", "allowed_in": "Raman", "gruneisen_parameter": -0.01, "slope_cm-1_per_GPa": -0.1, "kinetic_energy_and_motion": "O 81%"}, {"frequency_cm-1": 461, "symmetry": "Au", "allowed_in": "infrared", "gruneisen_parameter": 0.23, "slope_cm-1_per_GPa": 2.3, "kinetic_energy_and_motion": "O 88%"}, {"frequency_cm-1": 465, "symmetry": "Au", "allowed_in": "infrared", "gruneisen_parameter": 0.24, "slope_cm-1_per_GPa": 2.4, "kinetic_energy_and_motion": "O 83%"}, {"frequency_cm-1": 502, "symmetry": "Ag", "allowed_in": "Raman", "gruneisen_parameter": 0.5, "slope_cm-1_per_GPa": 5.6, "kinetic_energy_and_motion": "O 96%"}, {"frequency_cm-1": 511, "symmetry": "Au", "allowed_in": "infrared", "gruneisen_parameter": 0.56, "slope_cm-1_per_GPa": 6.3, "kinetic_energy_and_motion": "O 90%"}, {"frequency_cm-1": 548, "symmetry": "Ag", "allowed_in": "Raman", "gruneisen_parameter": 0.37, "slope_cm-1_per_GPa": 4.5, "kinetic_energy_and_motion": "O 94%; stretches Cu–O"}, {"frequency_cm-1": 553, "symmetry": "Au", "allowed_in": "infrared", "gruneisen_parameter": 0.31, "slope_cm-1_per_GPa": 3.8, "kinetic_energy_and_motion": "O 92%; stretches Cu–O and W–O"}, {"frequency_cm-1": 556, "symmetry": "Ag", "allowed_in": "Raman", "gruneisen_parameter": 0.37, "slope_cm-1_per_GPa": 4.6, "kinetic_energy_and_motion": "O 86%; stretches Cu–O"}, {"frequency_cm-1": 564, "symmetry": "Au", "allowed_in": "infrared", "gruneisen_parameter": 0.39, "slope_cm-1_per_GPa": 4.9, "kinetic_energy_and_motion": "O 88%; stretches Cu–O"}, {"frequency_cm-1": 580, "symmetry": "Au", "allowed_in": "infrared", "gruneisen_parameter": 0.23, "slope_cm-1_per_GPa": 3.0, "kinetic_energy_and_motion": "O 88%; stretches Cu–O"}, {"frequency_cm-1": 605, "symmetry": "Ag", "allowed_in": "Raman", "gruneisen_parameter": 0.33, "slope_cm-1_per_GPa": 4.5, "kinetic_energy_and_motion": "O 97%"}, {"frequency_cm-1": 652, "symmetry": "Ag", "allowed_in": "Raman", "gruneisen_parameter": 0.16, "slope_cm-1_per_GPa": 2.3, "kinetic_energy_and_motion": "O 91%; stretches Cu–O and W–O"}, {"frequency_cm-1": 676, "symmetry": "Au", "allowed_in": "infrared", "gruneisen_parameter": 0.07, "slope_cm-1_per_GPa": 1.1, "kinetic_energy_and_motion": "O 94%; stretches Cu–O and W–O"}, {"frequency_cm-1": 698, "symmetry": "Au", "allowed_in": "infrared", "gruneisen_parameter": 0.28, "slope_cm-1_per_GPa": 4.3, "kinetic_energy_and_motion": "O 94%; stretches W–O and Cu–O"}, {"frequency_cm-1": 709, "symmetry": "Ag", "allowed_in": "Raman", "gruneisen_parameter": 0.25, "slope_cm-1_per_GPa": 3.9, "kinetic_energy_and_motion": "O 96%; stretches W–O and Cu–O"}, {"frequency_cm-1": 717, "symmetry": "Au", "allowed_in": "infrared", "gruneisen_parameter": 0.25, "slope_cm-1_per_GPa": 4.0, "kinetic_energy_and_motion": "O 95%; stretches W–O"}, {"frequency_cm-1": 739, "symmetry": "Ag", "allowed_in": "Raman", "gruneisen_parameter": 0.21, "slope_cm-1_per_GPa": 3.4, "kinetic_energy_and_motion": "O 95%; stretches W–O"}, {"frequency_cm-1": 792, "symmetry": "Au", "allowed_in": "infrared", "gruneisen_parameter": -0.07, "slope_cm-1_per_GPa": -1.2, "kinetic_energy_and_motion": "O 93%; stretches W–O"}, {"frequency_cm-1": 827, "symmetry": "Ag", "allowed_in": "Raman", "gruneisen_parameter": -0.07, "slope_cm-1_per_GPa": -1.2, "kinetic_energy_and_motion": "O 94%; stretches W–O"}, {"frequency_cm-1": 855, "symmetry": "Ag", "allowed_in": "Raman", "gruneisen_parameter": 0.18, "slope_cm-1_per_GPa": 3.4, "kinetic_energy_and_motion": "O 93%; stretches W–O and Cu–O"}, {"frequency_cm-1": 871, "symmetry": "Au", "allowed_in": "infrared", "gruneisen_parameter": 0.06, "slope_cm-1_per_GPa": 1.2, "kinetic_energy_and_motion": "O 93%; stretches W–O and Cu–O"}, {"frequency_cm-1": 905, "symmetry": "Ag", "allowed_in": "Raman", "gruneisen_parameter": 0.09, "slope_cm-1_per_GPa": 1.9, "kinetic_energy_and_motion": "O 95%; stretches W–O and Cu–O"}, {"frequency_cm-1": 911, "symmetry": "Au", "allowed_in": "infrared", "gruneisen_parameter": 0.15, "slope_cm-1_per_GPa": 3.1, "kinetic_energy_and_motion": "O 95%; stretches W–O and Cu–O"}, {"frequency_cm-1": 918, "symmetry": "Au", "allowed_in": "infrared", "gruneisen_parameter": 0.06, "slope_cm-1_per_GPa": 1.3, "kinetic_energy_and_motion": "O 95%; stretches W–O and Cu–O"}, {"frequency_cm-1": 928, "symmetry": "Ag", "allowed_in": "Raman", "gruneisen_parameter": 0.06, "slope_cm-1_per_GPa": 1.2, "kinetic_energy_and_motion": "O 95%; stretches W–O and Cu–O"}], "bulk_modulus_GPa": 45, "percent_change_of_axes_for_1_percent_of_volume": {"a": 0.06, "b": 0.75, "c": 0.04}}, "ground_state": {"method": "r²SCAN", "program": "dft", "energy_above_hull_meV_per_atom": 54, "magnetic_order": "none"}, "notes_on_the_results": {"notes": ["A separate calculation of its harmonic spectrum, by frozen waves, found no imaginary mode at its own wavevectors.", "The remaining notes are on the crystal's structure and ground state.", "Learned potentials relaxed some other structures of this formula and put them higher, and DFT didn't calculate them, so one may still be lower."]}, "run_times": {"this_property": ["r²SCAN relaxation in a fixed cell, 11 runs (28 atoms, 120 k-points): from 26 s (1 step) to 81 s (6 steps) on 16 vCPUs (AMD EPYC), summing to 9.5 min.", "r²SCAN DFPT Γ-point phonons with their ground state, 4 runs (28 atoms): from 7.2 min (72 k-points) to 21 min (300 k-points) on 16 vCPUs, summing to 65 min.", "Together these used 20 vCPU-hours."]}}